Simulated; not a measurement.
{"formula": "Cu(C3H4O3N)2·2H2O", "space_group": "P-1", "property": "relaxed structure and formation energy", "method": {"name": "r²SCAN+rVV10", "program": "dft", "known_error": "On molecular and organic crystals with hydrogen in our tests, none with a Hubbard U, it put 14 formation energies 0.1 eV per atom below their measured enthalpies, and made volumes 5% too small, on average. Its competing phases and elements may have used any of our builds. Put on one zero, their energies agreed within 0.13 meV per atom in nine of ten, but about one magnetic run in fifty ended in another state."}, "notes": ["The hull is built from a list of measured and predicted phases of these elements, in the same method. Most of those were relaxed by a learned potential and then loosely by DFT, which in a few left the potential's cell as it was.", "In our tests the cohesive energies of 22 transition metals missed by 0.4 eV per atom on average, and a compound carries its elements' errors in proportion.", "The formation energy leaves out zero-point energy, which matters with so much hydrogen.", "The cohesive energy is relative to free atoms, and not to free molecules.", "An organic compound can lie far above the hull and still keep, since its bonds change only over high barriers.", "A label such as H1 counts that element's sites, in the structure's order.", "The formation energy is relative to N₂ molecules, H₂ molecules, fcc Cu, graphite and O₂ molecules.", "Another structure of this formula may hold other molecules, as an isomer does, and then isn't a form of the same compound.", "r²SCAN binds monovalent Cu in oxides too weakly against divalent Cu and the metal, by about 0.1 eV for each Cu atom in our test against measurement. So it makes Cu₂O unstable against CuO and Cu, though the real one is stable.", "Without a U, the gap in r²SCAN+rVV10 of a compound with moments on an open d shell can be several times too narrow.", "r²SCAN+rVV10 can choose the wrong magnetic order, or give one to a crystal that really has none."], "caution": "Some of these results are doubtful; see the notes after them.", "structure": {"cell": {"a": 4.744, "b": 6.314, "c": 8.708, "alpha": 86.96, "beta": 89.33, "gamma": 72.67}, "sites": [["N", "2i", 0.1855, 0.9449, 0.7872], ["H", "2i", -0.0036, 0.7797, 0.483], ["H", "2i", 0.2661, 0.5476, 0.559], ["H", "2i", 0.3483, 0.6058, 0.163], ["H", "2i", 0.3612, 0.7969, 0.5117], ["H", "2i", 0.4327, 0.1394, 0.7779], ["H", "2i", 0.4266, 0.3127, 0.955], ["Cu", "1a", 0, 0, 0], ["C", "2i", 0.0898, 0.3054, 0.1926], ["C", "2i", 0.1068, 0.7983, 0.7153], ["C", "2i", 0.191, 0.7285, 0.5579], ["O", "2i", 0.1503, 0.2405, 0.0552], ["O", "2i", 0.1815, 0.4459, 0.2517], ["O", "2i", 0.3596, 0.0457, 0.7061], ["O", "2i", 0.4157, 0.7324, 0.1211]], "relaxed_in": "r²SCAN+rVV10", "before_relaxation": {"source": "a measured one from the Crystallography Open Database", "space_group": "P-1", "cell": {"a": 4.82, "b": 6.545, "c": 8.709, "alpha": 87.41, "beta": 88.57, "gamma": 74.94}, "sites": [["N", "2i", 0.1846, 0.9437, 0.7864], ["H", "2i", 0.0302, 0.7765, 0.4891], ["H", "2i", 0.263, 0.5753, 0.5594], ["H", "2i", 0.3083, 0.6539, 0.1542], ["H", "2i", 0.3498, 0.792, 0.5202], ["H", "2i", 0.43, 0.118, 0.765], ["H", "2i", 0.4925, 0.3129, 0.9528], ["Cu", "1a", 0, 0, 0], ["C", "2i", 0.0944, 0.3002, 0.1904], ["C", "2i", 0.1067, 0.8007, 0.7155], ["C", "2i", 0.195, 0.7301, 0.5576], ["O", "2i", 0.1601, 0.2297, 0.055], ["O", "2i", 0.1815, 0.4394, 0.2472], ["O", "2i", 0.3635, 0.0415, 0.702], ["O", "2i", 0.3956, 0.7443, 0.1195]]}}, "values": {"formation_energy_eV_per_atom": -0.598, "energy_above_hull_meV_per_atom": 250, "cohesive_energy_eV_per_atom": 4.42, "band_gap_eV": 1.6, "gap_is_direct": true, "least_direct_gap_eV": 1.6, "density_g_per_cm3": 2.03, "volume_Å3_per_atom": 8.57, "magnetic_order": "ferromagnetic", "kind_of_order_is_decided_in_this_method": false, "net_moment_μB_per_formula_unit": 1.0, "dimensions_of_bonding": 0, "is_polar": false, "nearest_neighbours_Å": {"H–O": 0.98, "H–C": 1.09, "C–O": 1.23, "N–C": 1.29, "Cu–O": 1.94}, "neighbours": {"N": "1 C at 1.29 Å, 1 O at 1.36 Å (C–N–O 115°) and 1 Cu at 2.04 Å", "H1, H2 and H4": "1 C at 1.09 Å", "H3, H5 and H6": "1 O at 0.98 to 1.01 Å, facing 1 O at 1.54 to 1.72 Å (O–H···O 146 to 173°)", "Cu": "4 O (2 at 1.94 and 2 at 2.39 Å) and 2 N at 2.04 Å [CuO₄N₂ octahedron, uneven bonds, angles 81 to 99°]", "C1": "2 O at 1.23 and 1.29 Å (125° apart) and 1 C at 1.49 Å", "C2": "1 N at 1.29 Å and 2 C at 1.48 and 1.49 Å", "C3": "3 H at 1.09 Å and 1 C at 1.48 Å", "O1": "1 C at 1.29 Å and 1 Cu at 1.94 Å (C–O–Cu 115°)", "O2": "1 C at 1.23 Å", "O3": "1 H at 1.01 Å and 1 N at 1.36 Å", "O4": "2 H at 0.98 and 1.00 Å (113° apart) and 1 Cu at 2.39 Å"}, "lowest_mixture_of_other_formulas": [{"formula": "NH4HCO3", "space_group": "Pccn", "share_of_atoms": 0.69, "formation_energy_eV_per_atom": -0.965, "structure_is_from": "the Materials Project"}, {"formula": "C", "share_of_atoms": 0.121}, {"formula": "H2O", "space_group": "R-3", "share_of_atoms": 0.103, "formation_energy_eV_per_atom": -1.067, "structure_is_from": "the Materials Project"}, {"formula": "CO2", "space_group": "Pa-3", "share_of_atoms": 0.052, "formation_energy_eV_per_atom": -1.384, "structure_is_from": "the Materials Project"}, {"formula": "Cu", "share_of_atoms": 0.035}], "energy_above_that_mixture_meV_per_atom": 250}, "measured": ["Measured at 100 K: a = 4.820 Å, b = 6.545 Å, c = 8.709 Å, α = 87.41°, β = 88.57° and γ = 74.94° (Kirillova et al., Acta Crystallographica E, 2007; COD 2213959). The relaxed volume is 6.2% smaller. In the measured cell, the relaxed fractional coordinates put every atom but H within 0.11 Å of its measured place, and every H within 0.33 Å. A measured place of H is often rough, above all where it was found with X-rays, which hardly see H and put it too near the atom that it is bonded to.", "Measured: volume 9.14 Å³/atom (100 K, diffraction)."], "notes_on_the_results": {"notes": ["DFT reaches this structure both by itself and after a learned potential has taken the relaxation's first steps. No distortion of lower symmetry was looked for, except any that an order of spins or orbitals brings, so the crystal may be unstable against one.", "Another state ties with parallel spins, which are shown by convention.", "The lowest orders that were compared lie within 1 meV per magnetic atom of each other, so in this method the crystal would order only below about 10 K, if at all, unless other pairs of spins couple more strongly.", "Its volume ends 6% smaller than in the measured structure from which it began. The calculation leaves out thermal and zero-point expansion.", "The strongest bonds, judged by their lengths, form separate CuC₆O₈N₂H₁₂ groups, and the shortest contact between those is H–O at 1.54 Å. Between atoms other than H it is O–O at 2.55 Å.", "Another structure of this formula, a measured one (COD 7203404) in space group Fdd2, lies 168 meV per atom below the crystal. That structure has a formation energy of −0.766 eV per atom and 8.6 Å³ per atom, and is listed with 58 atoms in its primitive cell. On its own mesh of k-points, that structure's gap is 1.8 eV in r²SCAN+rVV10 (a full calculation may find another magnetic order, and a gap that differs by about 1 eV).", "The magnetic order is undecided, since the lowest states are too close to rank with confidence.", "The gap depends on the order: in r²SCAN+rVV10 and on the same k-points, another state, with opposed spins and no net moment, has a gap that is 0.08 eV wider.", "The band gap is direct, at a point near k = (0.04, 0.13, 0.17). Both edges of the gap belong to the minority spin. The valence bands are as high at Γ, to within 0.01 eV. The conduction bands are as low at a point near k = (0.11, 0.17, 0.24), to within 0.01 eV. Here k is in the reciprocal axes of the conventional cell."]}, "run_times": {"relaxation_and_ground_state": ["The learned potential PET-MAD, first guess at the structure, which DFT may not use (29 atoms): 24 s on 4 vCPUs (AMD EPYC).", "r²SCAN+rVV10 single point, 17 runs: from 5 s (29 atoms, 30 k-points, light settings) to 11 s (29 atoms, 40 k-points, spin-polarised) on 16 vCPUs (AMD EPYC), summing to 2.2 min.", "r²SCAN+rVV10 relaxation, 7 runs (spin-polarised): from 10 s (29 atoms, 24 k-points, 2 steps) to 36 s (29 atoms, 40 k-points, 15 steps) on 16 vCPUs (AMD EPYC), summing to 2.9 min.", "r²SCAN+rVV10 single point with band energies, 3 runs (29 atoms, 168 k-points, spin-polarised): from 24 s (bands at 38 k-points) to 33 s (bands at 157 k-points) on 16 vCPUs (AMD EPYC), summing to 81 s.", "Together these used 1.7 vCPU-hours."]}}